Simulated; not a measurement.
{"formula": "Cs2Rb3NaCl6", "space_group": "C2/m", "property": "relaxed structure and formation energy", "method": {"name": "r²SCAN+rVV10", "program": "dft"}, "notes": ["A learned potential took the relaxation's first steps, and DFT finished it. No distortion of lower symmetry was looked for, except any that an order of spins or orbitals brings, so the crystal may be unstable against one.", "The hull is built from a list of measured and predicted phases of these elements, in the same method. Most of those were relaxed by a learned potential and then loosely by DFT, which in a few left the potential's cell as it was.", "A label such as Rb1 counts that element's sites, in the structure's order.", "The formation energy is relative to bcc Cs, bcc Rb, bcc Na and Cl₂ molecules.", "Our list of phases has no other structure of this formula, so none was compared.", "The gap of a halide in r²SCAN+rVV10 is typically 25 to 35% too narrow, by our tests."], "values": {"formation_energy_eV_per_atom": -2.223, "energy_above_hull_meV_per_atom": 56, "cohesive_energy_eV_per_atom": 3.31, "band_gap_eV": 5.32, "gap_is_direct": false, "least_direct_gap_eV": 5.34, "density_g_per_cm3": 3.0, "volume_Å3_per_atom": 34.97, "magnetic_order": "none", "dimensions_of_bonding": 3, "is_polar": false, "nearest_neighbours_Å": {"Na–Cl": 2.96, "Rb–Cl": 3.18, "Cs–Cl": 3.37}, "neighbours": {"Cs": "6 Cl (2 at 3.37 and 4 at 3.38 Å) [CsCl₆ octahedron, angles 80 to 95°]", "Rb1": "6 Cl (4 at 3.18 and 2 at 3.60 Å) [RbCl₆ octahedron, uneven bonds, angles 83 to 97°]", "Rb2": "6 Cl (2 at 3.20, 2 at 3.23 and 2 at 3.44 Å) [RbCl₆ octahedron, angles 80 to 95°]", "Na": "6 Cl (2 at 2.96 and 4 at 3.04 Å) [NaCl₆ octahedron]", "Cl1": "1 Na at 2.96 Å, 3 Rb (2 at 3.23 and 1 at 3.60 Å) and 2 Cs at 3.37 Å", "Cl2": "1 Na at 3.04 Å, 3 Rb (1 at 3.18, 1 at 3.20 and 1 at 3.44 Å) and 2 Cs at 3.38 Å"}, "lowest_mixture_of_other_formulas": [{"formula": "RbCl", "space_group": "Pm-3m", "share_of_atoms": 0.5, "formation_energy_eV_per_atom": -2.282, "structure_is_from": "the Materials Project"}, {"formula": "CsCl", "space_group": "Pm-3m", "share_of_atoms": 0.333, "formation_energy_eV_per_atom": -2.341, "structure_is_from": "the Materials Project"}, {"formula": "NaCl", "space_group": "Fm-3m", "share_of_atoms": 0.167, "formation_energy_eV_per_atom": -2.147, "structure_is_from": "the Materials Project"}], "energy_above_that_mixture_meV_per_atom": 56}, "structure": {"cell": {"a": 8.097, "b": 13.948, "c": 7.908, "beta": 110.02}, "sites": [["Cs", "4g", 0, 0.1654, 0], ["Rb", "2c", 0, 0, 0.5], ["Rb", "4h", 0, 0.3283, 0.5], ["Na", "2b", 0, 0.5, 0], ["Cl", "4i", 0.289, 0, 0.2412], ["Cl", "8j", 0.2329, 0.3492, 0.247]], "relaxed_in": "r²SCAN+rVV10", "before_relaxation": {"source": "a calculated one from the Alexandria database", "space_group": "C2/m", "cell": {"a": 8.218, "b": 14.241, "c": 8.152, "beta": 109.73}, "sites": [["Cs", "4g", 0, 0.1672, 0], ["Rb", "2c", 0, 0, 0.5], ["Rb", "4h", 0, 0.3324, 0.5], ["Na", "2b", 0, 0.5, 0], ["Cl", "4i", 0.2881, 0, 0.2333], ["Cl", "8j", 0.2374, 0.3471, 0.2506]]}}, "notes_on_the_results": {"notes": ["The RbCl in the mixture lies 5 meV per atom below its usual form, which is in space group Fm-3m (COD 9009736).", "No moments survive from a start with parallel spins.", "The band gap is indirect, from a point near k = (0.15, 0.45, 0.12) to Γ. At their nearest, the two edges' k-points lie 0.27 Å⁻¹ apart. The least direct gap lies at Γ. Here k is in the reciprocal axes of the conventional cell."], "on_the_method": {"known_error": "On compounds with a large volume per atom in our tests, it missed measured formation enthalpies by 0.06 eV per atom and volumes by 1.7% on average. Its competing phases and elements may have used any of our builds. Put on one zero, their energies agreed within 0.13 meV per atom in nine of ten, but about one magnetic run in fifty ended in another state."}}, "run_times": {"relaxation_and_ground_state": ["The learned potential PET-MAD, first guess at the structure, which DFT may not use (12 atoms): 11 s on 4 vCPUs (Intel Xeon).", "r²SCAN+rVV10 single point (12 atoms, 3×3×3 k-mesh, spin-polarised): 18 s on 4 vCPUs (Intel Xeon).", "r²SCAN+rVV10 single point (12 atoms, 96 k-points): 7 s on 16 vCPUs (Intel Xeon).", "r²SCAN+rVV10 relaxation (12 atoms, 3×3×3 k-mesh, 5 steps): 8 s on 16 vCPUs (Intel Xeon).", "r²SCAN+rVV10 single point with band energies, 2 runs (12 atoms, 3×3×3 k-mesh): 7 s (bands at 26 k-points) and 12 s (bands at 81 k-points) on 16 vCPUs (Intel Xeon).", "r²SCAN+rVV10 single point with band energies (12 atoms, 3×3×3 k-mesh, bands at 15 k-points): 14 s on 4 vCPUs (Intel Xeon).", "Together these used 12 vCPU-minutes."]}}